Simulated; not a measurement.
{"material": "TiIr₃ on β-Ga₂O₃(100)", "family": "contacts to zinc oxide and gallium oxide", "design": {"semiconductor": "beta-Ga2O3", "face": "(100)", "contact": "TiIr3"}, "name": "TiIr₃ on β-Ga₂O₃(100)", "semiconductor": "beta-Ga2O3", "semiconductor_face": "(100)", "contact": "TiIr3", "contact_structure": "relaxed from COD 1523588", "contact_space_group": "Pm-3m", "spin": "none, so any magnetic order is left out", "terminating_element": null, "segregated_element": null, "method": "Periodic cells of alternating semiconductor and contact, each with two interfaces and its own orientation of the contact, which takes the strain. The learned potential PET-MAD chose each cell's endings and arrangement. The DFT code then relaxed all but the semiconductor's middle in r²SCAN (PAW, 480 eV). A barrier joins r²SCAN's Fermi level to the bulk's HSE06 band edges through the electrostatic potential in that middle. It and the interface energy are means of the cell's two interfaces. The interface energy is against the bulk semiconductor and the strained contact, whose strain energy is the learned potential's, at the chemical potentials given, which are in the middle of any range that is left free, and against the pure element for any added atoms. That with no reservoir has each cell at the potentials that favour it least, of those that the two crystals allow. A relaxation has settled once its forces are under 0.12 eV/Å and the next step promises under 0.03 eV, or once they are under 0.35 eV/Å and two steps have gained under 0.03 eV.", "check_against_measurements": {"summary": "This method failed its comparison with measurements on such contacts. Against published electron barriers of 28 contacts on ZnO and β-Ga₂O₃, it was 0.57 eV off (root mean square), and 0.28 eV too low on average. The difference between two contacts was 0.75 eV off, which is worse than the 0.25 eV of predicting none, as it makes barriers vary with the metal far more than measured ones do. Compounds and interface energies are unchecked. That comparison came before the search was made to favour stoichiometric faces, and a rerun of most of its cases was still worse than predicting none. The calculated gaps of ZnO and β-Ga₂O₃ are only 2.50 and 4.19 eV, against a measured 3.35 (as quoted in Allen's thesis, University of Canterbury, 2008) and 4.88 (as quoted by Mock et al., Physical Review B 96, 245205, 2017), so hole barriers are probably too low. So these values are this method's, and aren't known to be a real contact's.", "properties": {}}, "notes": ["every interface is clean and at 0 K; the search lets the outer 3 to 4 Å of each crystal mix, which for a reactive metal can take up most or all of the contact, as that may be only 11 Å thick", "the search is short and can miss the lowest arrangement, and the barriers have no image lowering or band bending", "the k-mesh is shifted to leave out the zone's centre, so states at a band's very edge aren't sampled; a negative barrier means that the Fermi level lies in the band, and its size is rough", "in choosing the cells, any more or less O than a stoichiometric face has was priced at whichever end of the semiconductor's range of chemical potentials favours it least"], "caution": "Some of these results are doubtful; see the notes after them.", "electron_barrier_eV": 0.48, "hole_barrier_eV": 3.71, "hse06_band_gap_eV": 4.19, "interface_energy_J_per_m2": 1.35, "interface_energy_with_no_reservoir_J_per_m2": 2.62, "values_are": "means over the cells", "cells_without_a_result": 0, "barrier_standard_error_eV": 0.29, "barrier_standard_error_is": "from these cells' scatter", "chemical_potentials_against_the_elements_eV": {"Ga": -2.61, "O": -1.74, "Ti": -1.57, "Ir": -0.52}, "cells": [{"contact_face": "(100)", "contact_strains_percent": [-0.2, -4.6], "area_angstrom2": 70.6, "formula": "Ga71Ir46O109Ti21", "electron_barrier_eV": 0.19, "hole_barrier_eV": 4.0, "interface_energy_J_per_m2": 1.25, "rough_electron_barriers_at_the_semiconductors_upper_and_lower_faces_from_the_field_in_its_middle_eV": [-0.08, 0.46], "k_mesh": [4, 4, 1], "largest_force_eV_per_angstrom": 0.084, "relaxation_settled": true, "thickest_mixed_layer_angstrom": 2.4, "contact_atoms": 67, "contact_atoms_over_3.6_angstrom_from_the_semiconductors": 36, "structure_from_the_learned_potential": {"lattice_angstrom": [[6.077, 5.808, 0.0], [-6.077, 5.808, 0.0], [-2.528, 1.377, 40.985]], "species": ["Ir", "Ir", "Ir", "Ir", "Ir", "Ir", "Ir", "Ir", "Ir", "Ga", "Ga", "Ir", "Ti", "Ir", "Ti", "Ti", "Ti", "Ti", "O", "O", "O", "O", "O", "O", "O", "Ga", "O", "O", "O", "O", "O", "Ga", "O", "O", "Ga", "Ga", "Ga", "O", "Ga", "Ga", "Ga", "Ga", "O", "O", "O", "O", "O", "O", "O", "O", "Ga", "Ga", "Ga", "Ga", "Ga", "Ga", "Ga", "Ga", "O", "O", "O", "O", "O", "O", "O", "O", "O", "O", "O", "O", "O", "O", "O", "O", "Ga", "Ga", "Ga", "Ga", "Ga", "Ga", "Ga", "Ga", "O", "O", "O", "O", "O", "O", "O", "O", "Ga", "Ga", "Ga", "Ga", "Ga", "Ga", "Ga", "Ga", "O", "O", "O", "O", "O", "O", "O", "O", "O", "O", "O", "O", "O", "O", "O", "O", "Ga", "Ga", "Ga", "Ga", "Ga", "Ga", "Ga", "Ga", "O", "O", "O", "O", "O", "O", "O", "O", "Ga", "Ga", "Ga", "Ga", "Ga", "Ga", "Ga", "Ga", "O", "O", "O", "O", "O", "O", "O", "O", "O", "O", "O", "O", "O", "O", "O", "O", "Ga", "Ga", "Ga", "Ga", "Ga", "Ga", "Ga", "Ga", "O", "O", "O", "O", "O", "O", "O", "O", "Ga", "Ga", "Ga", "Ga", "O", "Ga", "Ga", "Ga", "O", "Ga", "O", "O", "O", "O", "O", "O", "O", "O", "O", "O", "Ga", "Ga", "Ga", "Ga", "Ti", "Ti", "O", "O", "Ir", "Ti", "Ir", "Ti", "Ti", "Ir", "Ti", "Ir", "Ir", "Ir", "Ir", "Ir", "Ir", "Ir", "Ir", "Ir", "Ir", "Ir", "Ir", "Ti", "Ti", "Ti", "Ti", "Ti", "Ir", "Ir", "Ir", "Ir", "Ir", "Ir", "Ir", "Ir", "Ir", "Ir", "Ir", "Ir", "Ir", "Ir", "Ir", "Ti", "Ti", "Ti", "Ti", "Ti", "Ir", "Ir", "Ir", "Ir", "Ir"], "cartesian_positions_angstrom": [[-2.854, 5.52, -16.142], [0.742, 10.071, -16.095], [1.922, 2.055, -16.068], [-0.624, 0.784, -16.041], [-1.611, 3.157, -16.022], [1.968, 7.691, -15.956], [-0.507, 6.817, -15.977], [0.835, 4.414, -15.969], [-1.755, 9.172, -15.842], [3.131, 5.531, -15.731], [-4.847, 6.054, -14.339], [-3.462, 3.848, -14.277], [-0.975, 4.978, -14.24], [-2.509, 7.147, -14.084], [-1.332, 1.71, -13.488], [1.194, 7.41, -13.408], [1.695, 4.179, -13.41], [-1.41, 10.012, -13.388], [3.098, 5.44, -13.315], [5.689, 5.887, -13.121], [0.456, 5.68, -13.073], [-0.097, 3.015, -12.968], [2.98, 8.186, -12.86], [-2.945, 8.755, -12.82], [0.002, 8.702, -12.806], [-3.052, 5.301, -12.349], [-4.291, 4.418, -11.073], [1.528, 4.189, -11.105], [-1.645, 4.326, -11.064], [-1.482, 10.009, -11.068], [-1.49, 1.624, -11.037], [0.028, 2.88, -10.917], [1.518, 1.588, -10.948], [1.464, 7.415, -11.0], [-0.108, 8.589, -10.838], [-3.047, 8.612, -10.827], [3.027, 8.641, -10.814], [-1.568, 7.35, -10.861], [4.575, 5.795, -10.104], [1.525, 5.766, -10.09], [-4.564, 5.866, -9.91], [-1.512, 5.784, -9.885], [3.049, 5.844, -9.078], [-0.043, 0.017, -8.994], [0.06, 5.807, -8.992], [-0.013, 2.936, -8.971], [0.011, 8.745, -8.94], [-3.041, 2.894, -8.917], [-3.043, 5.867, -8.901], [3.03, 2.944, -8.914], [1.501, 2.928, -7.872], [-1.508, 2.915, -7.869], [-1.522, 8.735, -7.863], [1.516, 8.729, -7.852], [3.04, 5.743, -7.066], [-0.014, 11.546, -7.026], [0.016, 5.736, -7.023], [-3.04, 5.731, -6.996], [-1.507, 4.527, -7.003], [4.549, 4.533, -6.994], [1.529, 4.531, -6.995], [-4.569, 4.527, -6.985], [4.555, 7.144, -6.907], [1.526, 7.142, -6.906], [-4.581, 7.153, -6.902], [-1.497, 7.149, -6.902], [-3.037, 5.963, -5.061], [-0.0, 0.154, -5.061], [-0.0, 5.96, -5.062], [3.039, 5.96, -5.072], [-3.038, 8.578, -4.931], [0.0, 2.77, -4.931], [0.0, 8.578, -4.931], [3.038, 8.578, -4.931], [-1.519, 7.369, -4.864], [1.519, 1.561, -4.864], [1.519, 7.369, -4.864], [-1.519, 1.561, -4.864], [-3.038, 4.38, -4.054], [0.0, 10.188, -4.054], [0.0, 4.38, -4.054], [3.038, 4.38, -4.054], [-1.519, 4.423, -3.02], [-4.557, 4.423, -3.02], [1.519, 4.423, -3.02], [4.557, 4.423, -3.02], [-1.519, 7.234, -2.931], [-4.557, 7.234, -2.931], [1.519, 7.234, -2.931], [4.557, 7.234, -2.931], [0.0, 7.276, -1.897], [-3.038, 7.276, -1.897], [3.038, 7.276, -1.897], [0.0, 1.469, -1.897], [-1.519, 4.288, -1.087], [1.519, 10.096, -1.087], [1.519, 4.288, -1.087], [-1.519, 10.096, -1.087], [0.0, 3.079, -1.02], [-3.038, 3.079, -1.02], [3.038, 3.079, -1.02], [0.0, 8.886, -1.02], [0.0, 5.69, -0.913], [-3.038, 5.69, -0.913], [3.038, 5.69, -0.913], [0.0, 11.498, -0.913], [-1.519, 4.504, 0.913], [-4.557, 4.504, 0.913], [1.519, 4.504, 0.913], [4.557, 4.504, 0.913], [-1.519, 7.116, 1.02], [-4.557, 7.116, 1.02], [1.519, 7.116, 1.02], [4.557, 7.116, 1.02], [0.0, 5.907, 1.087], [-3.038, 5.907, 1.087], [3.038, 5.907, 1.087], [0.0, 0.099, 1.087], [-1.519, 2.918, 1.897], [1.519, 8.726, 1.897], [1.519, 2.918, 1.897], [-1.519, 8.726, 1.897], [0.0, 2.961, 2.931], [-3.038, 2.961, 2.931], [3.038, 2.961, 2.931], [0.0, 8.769, 2.931], [0.0, 5.772, 3.02], [-3.038, 5.772, 3.02], [3.038, 5.772, 3.02], [0.0, 11.58, 3.02], [1.519, 5.814, 4.054], [-1.519, 5.814, 4.054], [4.557, 5.814, 4.054], [-4.557, 5.814, 4.054], [0.0, 2.826, 4.864], [3.038, 8.634, 4.864], [-3.038, 8.634, 4.864], [0.0, 8.634, 4.864], [1.519, 1.616, 4.931], [-1.519, 1.616, 4.931], [-1.519, 7.424, 4.931], [1.519, 7.424, 4.931], [1.524, 4.233, 5.082], [-1.524, 4.228, 5.072], [-1.519, 10.045, 5.078], [1.519, 10.045, 5.087], [0.014, 8.866, 6.91], [-0.017, 3.032, 6.91], [3.035, 3.062, 6.914], [-3.027, 3.025, 6.922], [0.001, 5.635, 6.965], [3.031, 5.661, 7.046], [-3.029, 5.626, 7.001], [-0.006, 11.444, 7.066], [4.546, 4.452, 7.027], [1.509, 4.438, 7.057], [-1.515, 4.424, 7.047], [-4.543, 4.435, 7.061], [0.02, 7.247, 7.784], [-0.039, 1.462, 7.87], [3.053, 7.271, 7.894], [-3.033, 7.252, 7.803], [-1.489, 7.287, 8.836], [1.515, 1.457, 8.839], [1.502, 7.284, 8.913], [4.535, 4.408, 9.008], [1.453, 4.401, 9.051], [4.546, 7.269, 9.042], [-1.497, 4.269, 9.014], [1.588, 10.084, 9.073], [0.006, 10.16, 9.948], [3.004, 4.355, 10.005], [-0.057, 4.366, 10.144], [-2.943, 4.336, 10.14], [-3.035, 6.024, 10.882], [-1.576, 7.302, 10.717], [1.404, 7.307, 10.782], [-4.397, 7.268, 10.717], [-3.001, 8.562, 10.874], [4.572, 7.257, 10.949], [0.265, 2.682, 11.025], [-0.128, 8.637, 11.041], [0.022, 6.051, 11.07], [2.895, 8.434, 11.107], [6.085, 5.887, 11.054], [2.922, 5.867, 11.2], [-1.517, 4.19, 11.745], [-1.357, 7.204, 13.031], [-4.466, 7.139, 13.048], [-1.2, 1.62, 12.892], [0.492, 2.875, 12.996], [-5.914, 5.877, 12.985], [-2.887, 3.176, 13.036], [2.531, 5.338, 13.067], [-1.025, 5.363, 13.077], [-0.553, 8.95, 13.17], [1.302, 8.472, 13.214], [3.825, 3.968, 13.182], [0.551, 4.457, 14.735], [-1.313, 1.65, 15.116], [-2.24, 4.275, 15.098], [1.377, 8.62, 15.212], [-3.847, 6.456, 14.995], [-0.012, 10.857, 15.172], [3.638, 3.901, 15.222], [2.439, 6.268, 15.259], [-1.255, 7.286, 15.146], [-0.542, 3.448, 17.035], [3.118, 8.075, 17.045], [0.629, 1.129, 16.996], [-4.198, 4.604, 17.053], [-3.046, 7.984, 17.064], [4.298, 5.717, 17.088], [-0.598, 9.145, 17.067], [1.852, 4.511, 17.128], [0.608, 6.841, 17.126], [-1.797, 5.731, 17.246], [-1.175, 1.664, 19.081], [3.686, 3.977, 19.072], [-3.62, 6.279, 19.118], [1.238, 8.624, 19.029], [0.017, 5.126, 19.107], [1.255, 2.78, 19.048], [0.038, 10.963, 19.022], [-1.199, 7.471, 19.107], [-2.395, 3.95, 19.067], [2.472, 6.314, 19.037], [-0.574, 3.385, 21.031], [4.29, 5.72, 21.026], [-3.007, 8.042, 21.045], [-4.221, 4.547, 21.032], [0.633, 6.885, 21.029], [0.642, 1.066, 21.052], [-0.563, 9.219, 21.006], [-1.8, 5.703, 21.054], [3.071, 8.039, 21.037], [1.859, 4.561, 20.981], [-1.193, 1.637, 23.041], [3.697, 3.981, 22.957], [-3.613, 6.336, 23.046], [1.246, 8.603, 22.932], [0.037, 5.146, 22.938], [1.239, 2.88, 22.995], [0.054, 10.904, 23.013], [-1.207, 7.477, 22.999], [-2.4, 3.981, 23.043], [2.461, 6.249, 22.983]]}, "structure_relaxed_in_r2scan": {"lattice_angstrom": [[6.077, 5.808, 0.0], [-6.077, 5.808, 0.0], [-2.523, 1.371, 40.955]], "species": ["Ir", "Ir", "Ir", "Ir", "Ir", "Ir", "Ir", "Ir", "Ir", "Ga", "Ga", "Ir", "Ti", "Ir", "Ti", "Ti", "Ti", "Ti", "O", "O", "O", "O", "O", "O", "O", "Ga", "O", "O", "O", "O", "O", "Ga", "O", "O", "Ga", "Ga", "Ga", "O", "Ga", "Ga", "Ga", "Ga", "O", "O", "O", "O", "O", "O", "O", "O", "Ga", "Ga", "Ga", "Ga", "Ga", "Ga", "Ga", "Ga", "O", "O", "O", "O", "O", "O", "O", "O", "O", "O", "O", "O", "O", "O", "O", "O", "Ga", "Ga", "Ga", "Ga", "Ga", "Ga", "Ga", "Ga", "O", "O", "O", "O", "O", "O", "O", "O", "Ga", "Ga", "Ga", "Ga", "Ga", "Ga", "Ga", "Ga", "O", "O", "O", "O", "O", "O", "O", "O", "O", "O", "O", "O", "O", "O", "O", "O", "Ga", "Ga", "Ga", "Ga", "Ga", "Ga", "Ga", "Ga", "O", "O", "O", "O", "O", "O", "O", "O", "Ga", "Ga", "Ga", "Ga", "Ga", "Ga", "Ga", "Ga", "O", "O", "O", "O", "O", "O", "O", "O", "O", "O", "O", "O", "O", "O", "O", "O", "Ga", "Ga", "Ga", "Ga", "Ga", "Ga", "Ga", "Ga", "O", "O", "O", "O", "O", "O", "O", "O", "Ga", "Ga", "Ga", "Ga", "O", "Ga", "Ga", "Ga", "O", "Ga", "O", "O", "O", "O", "O", "O", "O", "O", "O", "O", "Ga", "Ga", "Ga", "Ga", "Ti", "Ti", "O", "O", "Ir", "Ti", "Ir", "Ti", "Ti", "Ir", "Ti", "Ir", "Ir", "Ir", "Ir", "Ir", "Ir", "Ir", "Ir", "Ir", "Ir", "Ir", "Ir", "Ti", "Ti", "Ti", "Ti", "Ti", "Ir", "Ir", "Ir", "Ir", "Ir", "Ir", "Ir", "Ir", "Ir", "Ir", "Ir", "Ir", "Ir", "Ir", "Ir", "Ti", "Ti", "Ti", "Ti", "Ti", "Ir", "Ir", "Ir", "Ir", "Ir"], "cartesian_positions_angstrom": [[-2.855, 5.508, -16.117], [0.73, 10.104, -16.094], [1.964, 2.078, -16.034], [-0.586, 0.792, -16.034], [-1.647, 3.129, -15.949], [1.954, 7.722, -15.921], [-0.493, 6.754, -15.96], [0.75, 4.363, -15.937], [-1.747, 9.16, -15.793], [3.095, 5.518, -15.827], [-4.871, 6.075, -14.338], [-3.521, 3.869, -14.228], [-0.988, 4.962, -14.173], [-2.504, 7.167, -14.051], [-1.365, 1.729, -13.552], [1.211, 7.384, -13.444], [1.694, 4.204, -13.452], [-1.405, 10.003, -13.458], [3.077, 5.474, -13.401], [5.657, 5.903, -13.156], [0.446, 5.682, -13.035], [-0.127, 3.025, -12.961], [2.968, 8.19, -12.837], [-2.941, 8.803, -12.81], [-0.003, 8.689, -12.801], [-3.155, 5.387, -12.4], [-4.23, 4.472, -11.043], [1.536, 4.213, -11.058], [-1.562, 4.241, -10.956], [-1.483, 9.998, -10.999], [-1.494, 1.608, -10.981], [-0.001, 2.916, -10.925], [1.506, 1.629, -10.912], [1.469, 7.447, -10.932], [-0.124, 8.572, -10.855], [-3.053, 8.658, -10.832], [3.052, 8.653, -10.823], [-1.587, 7.356, -10.815], [4.58, 5.795, -10.078], [1.525, 5.79, -10.067], [-4.552, 5.908, -9.895], [-1.513, 5.764, -9.898], [3.05, 5.837, -9.03], [-0.026, 0.013, -8.96], [0.05, 5.817, -8.96], [-0.0, 2.921, -8.924], [0.011, 8.746, -8.918], [-3.042, 2.897, -8.889], [-3.032, 5.867, -8.873], [3.027, 2.938, -8.882], [1.504, 2.933, -7.858], [-1.507, 2.919, -7.871], [-1.518, 8.735, -7.869], [1.516, 8.734, -7.856], [3.043, 5.739, -7.068], [-0.01, 11.54, -7.024], [0.016, 5.736, -7.025], [-3.035, 5.723, -6.99], [-1.504, 4.52, -6.956], [4.553, 4.525, -6.957], [1.53, 4.529, -6.947], [-4.567, 4.519, -6.938], [4.554, 7.144, -6.875], [1.526, 7.145, -6.874], [-4.574, 7.15, -6.864], [-1.497, 7.152, -6.866], [-3.036, 5.969, -5.029], [-0.001, 0.161, -5.029], [0.0, 5.969, -5.029], [3.04, 5.969, -5.037], [-3.038, 8.578, -4.931], [0.0, 2.77, -4.931], [0.0, 8.578, -4.931], [3.038, 8.578, -4.931], [-1.519, 7.369, -4.864], [1.519, 1.561, -4.864], [1.519, 7.369, -4.864], [-1.519, 1.561, -4.864], [-3.038, 4.38, -4.054], [0.0, 10.188, -4.054], [0.0, 4.38, -4.054], [3.038, 4.38, -4.054], [-1.519, 4.423, -3.02], [-4.557, 4.423, -3.02], [1.519, 4.423, -3.02], [4.557, 4.423, -3.02], [-1.519, 7.234, -2.931], [-4.557, 7.234, -2.931], [1.519, 7.234, -2.931], [4.557, 7.234, -2.931], [0.0, 7.276, -1.897], [-3.038, 7.276, -1.897], [3.038, 7.276, -1.897], [0.0, 1.469, -1.897], [-1.519, 4.288, -1.087], [1.519, 10.096, -1.087], [1.519, 4.288, -1.087], [-1.519, 10.096, -1.087], [0.0, 3.079, -1.02], [-3.038, 3.079, -1.02], [3.038, 3.079, -1.02], [0.0, 8.886, -1.02], [0.0, 5.69, -0.913], [-3.038, 5.69, -0.913], [3.038, 5.69, -0.913], [0.0, 11.498, -0.913], [-1.519, 4.504, 0.913], [-4.557, 4.504, 0.913], [1.519, 4.504, 0.913], [4.557, 4.504, 0.913], [-1.519, 7.116, 1.02], [-4.557, 7.116, 1.02], [1.519, 7.116, 1.02], [4.557, 7.116, 1.02], [0.0, 5.907, 1.087], [-3.038, 5.907, 1.087], [3.038, 5.907, 1.087], [0.0, 0.099, 1.087], [-1.519, 2.918, 1.897], [1.519, 8.726, 1.897], [1.519, 2.918, 1.897], [-1.519, 8.726, 1.897], [0.0, 2.961, 2.931], [-3.038, 2.961, 2.931], [3.038, 2.961, 2.931], [0.0, 8.769, 2.931], [0.0, 5.772, 3.02], [-3.038, 5.772, 3.02], [3.038, 5.772, 3.02], [0.0, 11.58, 3.02], [1.519, 5.814, 4.054], [-1.519, 5.814, 4.054], [4.557, 5.814, 4.054], [-4.557, 5.814, 4.054], [0.0, 2.826, 4.864], [3.038, 8.634, 4.864], [-3.038, 8.634, 4.864], [0.0, 8.634, 4.864], [1.519, 1.616, 4.931], [-1.519, 1.616, 4.931], [-1.519, 7.424, 4.931], [1.519, 7.424, 4.931], [1.526, 4.226, 5.046], [-1.52, 4.223, 5.038], [-1.518, 10.039, 5.046], [1.52, 10.039, 5.052], [0.016, 8.867, 6.871], [-0.01, 3.03, 6.876], [3.033, 3.055, 6.881], [-3.028, 3.031, 6.877], [0.007, 5.645, 6.912], [3.036, 5.67, 6.985], [-3.031, 5.645, 6.954], [0.004, 11.462, 7.014], [4.553, 4.459, 7.025], [1.512, 4.441, 7.06], [-1.514, 4.439, 7.046], [-4.538, 4.446, 7.072], [0.022, 7.245, 7.778], [-0.018, 1.466, 7.883], [3.058, 7.272, 7.87], [-3.042, 7.251, 7.833], [-1.482, 7.293, 8.808], [1.516, 1.454, 8.86], [1.514, 7.3, 8.868], [4.544, 4.419, 8.961], [1.454, 4.408, 9.008], [4.546, 7.272, 8.992], [-1.498, 4.278, 8.961], [1.598, 10.098, 9.045], [0.011, 10.169, 9.934], [3.008, 4.376, 9.977], [-0.068, 4.379, 10.132], [-2.918, 4.331, 10.15], [-3.027, 6.04, 10.811], [-1.554, 7.307, 10.727], [1.412, 7.323, 10.763], [-4.379, 7.302, 10.807], [-2.97, 8.58, 10.805], [4.578, 7.239, 10.915], [0.239, 2.694, 10.95], [-0.11, 8.648, 10.99], [0.03, 6.088, 10.963], [2.912, 8.422, 11.058], [6.031, 5.86, 11.046], [2.922, 5.868, 11.156], [-1.505, 4.228, 11.654], [-1.388, 7.205, 12.952], [-4.514, 7.213, 12.859], [-1.222, 1.654, 12.837], [0.429, 2.925, 12.97], [-5.895, 5.921, 13.001], [-2.89, 2.995, 13.09], [2.494, 5.312, 13.072], [-1.177, 5.349, 13.068], [-0.559, 8.948, 13.163], [1.293, 8.446, 13.148], [3.808, 3.957, 13.155], [0.498, 4.546, 14.667], [-1.33, 1.61, 15.136], [-2.243, 4.214, 15.07], [1.374, 8.61, 15.178], [-3.762, 6.345, 15.154], [0.005, 10.839, 15.144], [3.685, 3.922, 15.194], [2.438, 6.268, 15.238], [-1.201, 7.326, 15.098], [-0.524, 3.434, 17.008], [3.108, 8.057, 17.053], [0.604, 1.105, 17.042], [-4.216, 4.573, 17.042], [-3.049, 8.01, 17.052], [4.287, 5.689, 17.066], [-0.582, 9.156, 17.076], [1.845, 4.5, 17.09], [0.565, 6.824, 17.068], [-1.842, 5.719, 17.199], [-1.192, 1.647, 19.069], [3.688, 3.969, 19.083], [-3.613, 6.276, 19.076], [1.229, 8.59, 19.04], [0.011, 5.121, 19.092], [1.257, 2.79, 19.026], [0.036, 10.938, 19.036], [-1.19, 7.445, 19.084], [-2.394, 3.949, 19.054], [2.446, 6.29, 19.027], [-0.581, 3.375, 21.023], [4.274, 5.706, 21.014], [-3.005, 8.024, 21.029], [-4.227, 4.536, 21.012], [0.627, 6.867, 21.015], [0.635, 1.059, 21.048], [-0.573, 9.196, 21.009], [-1.806, 5.684, 21.048], [3.069, 8.027, 21.02], [1.845, 4.545, 21.0], [-1.153, 1.644, 23.012], [3.686, 3.968, 22.95], [-3.635, 6.316, 23.012], [1.24, 8.601, 22.907], [0.016, 5.122, 22.917], [1.255, 2.854, 22.987], [0.042, 10.899, 22.99], [-1.221, 7.465, 23.027], [-2.425, 3.957, 23.044], [2.45, 6.248, 22.993]]}}, {"contact_face": "(111)", "contact_strains_percent": [6.7, -3.4], "area_angstrom2": 52.9, "formula": "Ga44Ir32O66Ti15", "electron_barrier_eV": 0.76, "hole_barrier_eV": 3.42, "interface_energy_J_per_m2": 1.46, "rough_electron_barriers_at_the_semiconductors_upper_and_lower_faces_from_the_field_in_its_middle_eV": [0.54, 0.99], "depth_of_the_deepest_atom_whose_bonding_differs_from_the_bulks_angstrom": 4.1, "k_mesh": [6, 4, 1], "largest_force_eV_per_angstrom": 0.159, "relaxation_settled": true, "thickest_mixed_layer_angstrom": 2.0, "contact_atoms": 47, "contact_atoms_over_3.6_angstrom_from_the_semiconductors": 26, "structure_from_the_learned_potential": {"lattice_angstrom": [[0.0, 5.808, 0.0], [-9.115, 0.0, 0.0], [3.75, -2.526, 36.297]], "species": ["Ti", "Ir", "Ir", "Ir", "Ir", "Ir", "Ti", "Ir", "Ir", "Ir", "Ti", "Ir", "Ir", "Ir", "Ir", "Ti", "Ga", "Ga", "O", "Ti", "O", "O", "O", "O", "O", "Ga", "Ga", "Ga", "Ga", "O", "O", "O", "O", "O", "O", "Ga", "Ga", "Ga", "Ga", "Ga", "Ga", "O", "O", "O", "O", "O", "O", "O", "O", "O", "O", "O", "O", "Ga", "Ga", "Ga", "Ga", "Ga", "Ga", "O", "O", "O", "O", "O", "O", "Ga", "Ga", "Ga", "Ga", "Ga", "Ga", "O", "O", "O", "O", "O", "O", "O", "O", "O", "O", "O", "O", "Ga", "Ga", "Ga", "Ga", "Ga", "Ga", "O", "O", "O", "O", "O", "O", "Ga", "Ga", "Ga", "Ga", "Ga", "Ga", "O", "O", "O", "O", "O", "O", "O", "O", "O", "O", "Ga", "O", "O", "Ga", "Ga", "Ga", "Ga", "Ga", "O", "O", "O", "O", "Ti", "O", "O", "Ti", "Ti", "Ti", "Ga", "Ga", "Ir", "Ir", "Ir", "Ir", "Ir", "Ir", "Ir", "Ir", "Ti", "Ti", "Ti", "Ti", "Ir", "Ir", "Ir", "Ir", "Ir", "Ir", "Ti", "Ti", "Ir", "Ir", "Ir", "Ir", "Ir", "Ir"], "cartesian_positions_angstrom": [[-8.187, 1.318, -16.348], [-3.707, 1.21, -16.302], [-5.982, 5.536, -16.308], [-8.25, 4.127, -16.317], [-5.916, 2.801, -16.364], [-1.428, 2.628, -16.248], [-3.617, 4.216, -16.247], [-1.372, 5.668, -16.287], [-6.533, 1.29, -14.273], [-4.316, 5.574, -14.157], [-6.602, 4.123, -14.219], [-8.943, 2.719, -14.121], [-4.275, 2.708, -14.146], [-8.923, 5.576, -14.112], [-2.121, 4.166, -14.085], [-2.063, 1.25, -13.507], [-8.151, 1.245, -12.408], [-9.085, 4.064, -12.105], [-2.014, 1.394, -11.505], [-3.1, 3.018, -10.962], [-1.583, 4.264, -11.064], [-7.462, 4.249, -11.027], [-4.57, 4.248, -10.98], [-4.629, 1.73, -10.966], [-7.374, 1.432, -10.806], [-6.134, 2.9, -10.654], [-1.59, 0.109, -10.143], [-4.581, 0.095, -10.084], [-7.578, 5.669, -9.812], [-0.104, 0.065, -9.075], [-3.055, 0.089, -9.059], [-3.015, 2.9, -9.036], [-6.005, -0.003, -8.935], [-9.096, 2.895, -8.922], [-6.069, 2.923, -8.802], [-1.452, 2.944, -7.917], [-4.507, 2.93, -7.831], [-7.666, 2.905, -7.837], [-3.027, 5.769, -7.05], [-0.039, 5.759, -7.047], [-6.062, 5.722, -7.005], [-7.619, 4.572, -7.046], [-1.548, 4.542, -7.015], [-4.509, 4.532, -6.974], [-1.543, 1.356, -6.91], [-4.526, 1.34, -6.896], [-7.597, 1.316, -6.879], [-3.035, 0.158, -5.054], [-0.012, 0.151, -5.064], [-6.065, 0.149, -5.059], [-3.038, 2.77, -4.931], [0.0, 2.77, -4.931], [-6.076, 2.77, -4.931], [-1.519, 1.561, -4.864], [-7.596, 1.561, -4.864], [-4.557, 1.561, -4.864], [-3.038, 4.38, -4.054], [0.0, 4.38, -4.054], [-6.076, 4.38, -4.054], [-1.519, 4.423, -3.02], [-7.596, 4.423, -3.02], [-4.557, 4.423, -3.02], [-1.519, 1.426, -2.931], [-7.596, 1.426, -2.931], [-4.557, 1.426, -2.931], [0.0, 1.469, -1.897], [-6.076, 1.469, -1.897], [-3.038, 1.469, -1.897], [-1.519, 4.288, -1.087], [-7.596, 4.288, -1.087], [-4.557, 4.288, -1.087], [0.0, 3.079, -1.02], [-6.076, 3.079, -1.02], [-3.038, 3.079, -1.02], [0.0, 5.69, -0.913], [-6.076, 5.69, -0.913], [-3.038, 5.69, -0.913], [-1.519, 4.504, 0.913], [-7.596, 4.504, 0.913], [-4.557, 4.504, 0.913], [-1.519, 1.308, 1.02], [-7.596, 1.308, 1.02], [-4.557, 1.308, 1.02], [0.0, 0.099, 1.087], [-6.076, 0.099, 1.087], [-3.038, 0.099, 1.087], [-1.519, 2.918, 1.897], [-7.596, 2.918, 1.897], [-4.557, 2.918, 1.897], [0.0, 2.961, 2.931], [-6.076, 2.961, 2.931], [-3.038, 2.961, 2.931], [0.0, 5.772, 3.02], [-6.076, 5.772, 3.02], [-3.038, 5.772, 3.02], [-7.596, 0.006, 4.054], [-4.557, 0.006, 4.054], [-1.519, 0.006, 4.054], [0.0, 2.826, 4.864], [-6.076, 2.826, 4.864], [-3.038, 2.826, 4.864], [-7.596, 1.616, 4.931], [-4.557, 1.616, 4.931], [-1.519, 1.616, 4.931], [-7.548, 4.222, 5.065], [-4.566, 4.237, 5.018], [-1.556, 4.222, 5.058], [-9.12, 5.482, 6.813], [-3.083, 3.1, 6.913], [-6.022, 3.095, 6.968], [0.014, 3.002, 6.918], [-4.569, 4.501, 6.904], [-6.042, 5.686, 7.165], [-3.09, 5.676, 7.145], [-7.5, 4.418, 7.068], [-1.63, 4.433, 7.059], [-9.099, 1.241, 7.589], [-3.264, 1.538, 8.092], [-5.81, 1.505, 8.157], [-1.422, 1.615, 8.744], [-7.722, 1.658, 8.836], [-7.791, 4.432, 9.04], [-1.483, 4.364, 9.076], [-0.021, 3.139, 9.289], [-5.891, 0.293, 10.118], [-5.841, 3.007, 10.155], [-6.775, 4.514, 10.718], [-6.921, 1.663, 11.072], [-1.99, 4.585, 10.902], [-2.037, 1.651, 11.168], [-4.23, 0.221, 11.252], [-4.128, 3.407, 11.264], [-9.1, 3.026, 11.597], [-6.885, 0.156, 13.21], [-6.982, 3.089, 13.275], [-2.366, 0.164, 13.322], [-2.305, 3.187, 13.271], [-9.145, 4.702, 13.471], [-4.637, 1.652, 13.33], [-4.7, 4.424, 13.505], [-9.209, 1.433, 13.569], [-3.072, 1.761, 15.507], [-7.614, 4.653, 15.608], [-3.1, 4.489, 15.556], [-7.641, 1.597, 15.598], [-5.331, 0.237, 15.55], [-0.755, 3.138, 15.543], [-5.417, 3.045, 15.596], [-0.886, 0.162, 15.668], [-1.51, 4.404, 17.801], [-6.101, 1.523, 17.877], [-1.479, 1.711, 17.756], [-6.043, 4.585, 17.798], [-3.817, 3.064, 17.77], [-8.391, 0.152, 17.811], [-3.735, 0.212, 17.716], [-8.297, 3.115, 17.756]]}, "structure_relaxed_in_r2scan": {"lattice_angstrom": [[0.0, 5.808, 0.0], [-9.115, 0.0, 0.0], [3.843, -2.615, 36.373]], "species": ["Ti", "Ir", "Ir", "Ir", "Ir", "Ir", "Ti", "Ir", "Ir", "Ir", "Ti", "Ir", "Ir", "Ir", "Ir", "Ti", "Ga", "Ga", "O", "Ti", "O", "O", "O", "O", "O", "Ga", "Ga", "Ga", "Ga", "O", "O", "O", "O", "O", "O", "Ga", "Ga", "Ga", "Ga", "Ga", "Ga", "O", "O", "O", "O", "O", "O", "O", "O", "O", "O", "O", "O", "Ga", "Ga", "Ga", "Ga", "Ga", "Ga", "O", "O", "O", "O", "O", "O", "Ga", "Ga", "Ga", "Ga", "Ga", "Ga", "O", "O", "O", "O", "O", "O", "O", "O", "O", "O", "O", "O", "Ga", "Ga", "Ga", "Ga", "Ga", "Ga", "O", "O", "O", "O", "O", "O", "Ga", "Ga", "Ga", "Ga", "Ga", "Ga", "O", "O", "O", "O", "O", "O", "O", "O", "O", "O", "Ga", "O", "O", "Ga", "Ga", "Ga", "Ga", "Ga", "O", "O", "O", "O", "Ti", "O", "O", "Ti", "Ti", "Ti", "Ga", "Ga", "Ir", "Ir", "Ir", "Ir", "Ir", "Ir", "Ir", "Ir", "Ti", "Ti", "Ti", "Ti", "Ir", "Ir", "Ir", "Ir", "Ir", "Ir", "Ti", "Ti", "Ir", "Ir", "Ir", "Ir", "Ir", "Ir"], "cartesian_positions_angstrom": [[-8.205, 1.362, -16.418], [-3.713, 1.34, -16.346], [-5.993, 5.653, -16.422], [-8.284, 4.26, -16.456], [-5.978, 2.87, -16.446], [-1.413, 2.713, -16.376], [-3.655, 4.258, -16.413], [-1.404, 5.792, -16.379], [-6.589, 1.357, -14.362], [-4.411, 5.606, -14.288], [-6.669, 4.246, -14.351], [-8.956, 2.867, -14.22], [-4.408, 2.89, -14.26], [-8.971, 5.647, -14.175], [-2.161, 4.23, -14.294], [-2.132, 1.333, -14.203], [-8.377, 1.38, -12.452], [-9.113, 4.164, -12.147], [-1.917, 1.499, -11.223], [-3.005, 2.918, -10.855], [-1.602, 4.306, -11.061], [-7.494, 4.278, -11.046], [-4.591, 4.221, -10.931], [-4.592, 1.723, -10.92], [-7.351, 1.479, -10.952], [-6.1, 2.955, -10.685], [-1.576, 0.085, -10.056], [-4.576, 0.06, -10.08], [-7.56, 5.754, -9.913], [-0.046, 0.058, -9.041], [-3.069, 0.056, -9.0], [-3.006, 2.916, -8.933], [-6.032, 0.03, -8.941], [-9.107, 2.893, -8.881], [-6.085, 2.92, -8.812], [-1.449, 2.945, -7.868], [-4.537, 2.938, -7.834], [-7.659, 2.924, -7.838], [-3.037, 5.761, -7.044], [-0.015, 5.758, -7.051], [-6.072, 5.735, -7.018], [-7.606, 4.56, -6.977], [-1.536, 4.553, -6.974], [-4.534, 4.534, -6.949], [-1.538, 1.345, -6.874], [-4.541, 1.348, -6.872], [-7.593, 1.326, -6.855], [-3.041, 0.164, -5.025], [-0.006, 0.162, -5.032], [-6.065, 0.16, -5.03], [-3.038, 2.77, -4.931], [0.0, 2.77, -4.931], [-6.076, 2.77, -4.931], [-1.519, 1.561, -4.864], [-7.596, 1.561, -4.864], [-4.557, 1.561, -4.864], [-3.038, 4.38, -4.054], [0.0, 4.38, -4.054], [-6.076, 4.38, -4.054], [-1.519, 4.423, -3.02], [-7.596, 4.423, -3.02], [-4.557, 4.423, -3.02], [-1.519, 1.426, -2.931], [-7.596, 1.426, -2.931], [-4.557, 1.426, -2.931], [0.0, 1.469, -1.897], [-6.076, 1.469, -1.897], [-3.038, 1.469, -1.897], [-1.519, 4.288, -1.087], [-7.596, 4.288, -1.087], [-4.557, 4.288, -1.087], [0.0, 3.079, -1.02], [-6.076, 3.079, -1.02], [-3.038, 3.079, -1.02], [0.0, 5.69, -0.913], [-6.076, 5.69, -0.913], [-3.038, 5.69, -0.913], [-1.519, 4.504, 0.913], [-7.596, 4.504, 0.913], [-4.557, 4.504, 0.913], [-1.519, 1.308, 1.02], [-7.596, 1.308, 1.02], [-4.557, 1.308, 1.02], [0.0, 0.099, 1.087], [-6.076, 0.099, 1.087], [-3.038, 0.099, 1.087], [-1.519, 2.918, 1.897], [-7.596, 2.918, 1.897], [-4.557, 2.918, 1.897], [0.0, 2.961, 2.931], [-6.076, 2.961, 2.931], [-3.038, 2.961, 2.931], [0.0, 5.772, 3.02], [-6.076, 5.772, 3.02], [-3.038, 5.772, 3.02], [-7.596, 0.006, 4.054], [-4.557, 0.006, 4.054], [-1.519, 0.006, 4.054], [0.0, 2.826, 4.864], [-6.076, 2.826, 4.864], [-3.038, 2.826, 4.864], [-7.596, 1.616, 4.931], [-4.557, 1.616, 4.931], [-1.519, 1.616, 4.931], [-7.547, 4.218, 5.038], [-4.571, 4.232, 4.996], [-1.557, 4.219, 5.033], [-9.131, 5.494, 6.786], [-3.084, 3.109, 6.884], [-6.022, 3.089, 6.942], [0.004, 2.995, 6.882], [-4.572, 4.501, 6.899], [-6.042, 5.692, 7.124], [-3.095, 5.686, 7.109], [-7.502, 4.423, 7.055], [-1.636, 4.448, 7.064], [-9.119, 1.241, 7.599], [-3.269, 1.545, 8.075], [-5.819, 1.485, 8.189], [-1.441, 1.648, 8.72], [-7.762, 1.65, 8.851], [-7.79, 4.422, 8.979], [-1.504, 4.395, 9.065], [-0.052, 3.174, 9.266], [-5.891, 0.294, 9.986], [-5.823, 2.956, 10.04], [-6.758, 4.474, 10.648], [-6.996, 1.642, 10.964], [-2.076, 4.508, 10.911], [-1.977, 1.661, 11.21], [-4.356, 0.29, 11.272], [-4.14, 3.254, 11.22], [-9.058, 3.116, 11.567], [-6.795, 0.115, 13.052], [-6.879, 3.057, 13.205], [-2.296, 0.145, 13.229], [-2.265, 3.139, 13.29], [-9.046, 4.706, 13.482], [-4.595, 1.654, 13.411], [-4.607, 4.454, 13.46], [-9.131, 1.44, 13.5], [-3.007, 1.708, 15.505], [-7.532, 4.594, 15.58], [-3.019, 4.519, 15.533], [-7.576, 1.634, 15.578], [-5.28, 0.214, 15.528], [-0.686, 3.123, 15.51], [-5.328, 3.091, 15.544], [-0.796, 0.175, 15.612], [-1.446, 4.493, 17.753], [-6.006, 1.598, 17.758], [-1.424, 1.677, 17.733], [-5.984, 4.553, 17.771], [-3.716, 3.081, 17.727], [-8.281, 0.153, 17.762], [-3.696, 0.19, 17.718], [-8.258, 3.119, 17.756]]}}], "notes_on_the_results": {"notes": ["in cells 1 and 2 one or more of the contact's atoms have at least four O neighbours, as in their oxide, which the mixed layer's thickness can miss; the barrier is that of this reacted interface", "at electron barriers under 0.31 eV the Fermi level is inside r²SCAN's own conduction band, whose electrons may hold the barrier up", "in all of its cells the two crystals have mixed, so the interface isn't abrupt: the barrier there is that of the mixed layer found, and not of the contact's own crystal and face, and the interface energy includes the heat of that reaction, as far as this thin cell and short search let it go", "the search could add or remove atoms at the chemical potentials given, as if from a reservoir, and the interface energy includes what that gained; had the two crystals been their only source, with pure elements left over, the same cells would give 2.62 J/m², or less if those elements reacted in turn", "the valence edge is the highest level on the k-mesh, without spin–orbit coupling, so the gap and the hole barrier may be a little over this method's converged values"]}, "run_times": ["structure search with the learned potential PET-MAD, 3 runs (157 to 247 atoms): 904 to 1,655 s each on 16 vCPUs (AMD EPYC).", "r²SCAN relaxation, 2 runs (157 to 247 atoms): 385 to 400 s each on 16 vCPUs (AMD EPYC).", "r²SCAN single point (247 atoms): 596 s on 60 vCPUs (AMD EPYC).", "r²SCAN single point (157 atoms): 272 s on 16 vCPUs (AMD EPYC)."]}